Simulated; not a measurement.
{"material": "amorphous Al₀.₈Si₀.₂O₁.₆ on Si₃Ge", "family": "amorphous insulators on silicon, germanium and other cubic channels", "design": {"channel": "Si3Ge", "host": "Al", "guest": "Si", "share": 0.2, "nitrogen": 0}, "what": "one cell of amorphous Al₀.₈Si₀.₂O₁.₆", "formula": "Al36O72Si9", "method": "Quenched from the melt with the learned potential PET-MAD, which also gave the vibrations, and relaxed with its cell in r²SCAN (our DFT code). The gap with vibrations is from one snapshot, so its difference from the gap at rest is noisy. A gap is at Γ. It passes over one filled level for every 20 anions, and up to as many empty ones that are spread over fewer than ten atoms. Our DFT code is version 0.2.0, and VASP is version 6.6.1, in our patched build r10. PET-MAD gives forces in two ways, as the gradient of its energy and by a quicker direct prediction, which needn't agree with it. This cell was quenched with the gradient, and the glasses in the method's own check against measurements with the direct forces. The optical permittivity is from r²SCAN in VASP.", "check_against_measurements": {"summary": "This method failed its check, against internal photoemission from one group on 12 channels and photoemission from seven groups on silicon. Between channels, a change in the insulator's conduction edge over the channel's valence edge was 0.68 eV off (root mean square), where 0.5 was allowed and predicting no change gives 0.70. A change of insulator was 0.69 eV off for electrons, against 0.64, and 0.87 for holes, against 0.92. Without silica, both were about twice as far off as predicting no change. Against internal photoemission, the conduction edges of insulators other than silica lay 0.5 eV too low on silicon, on average, and 0.5 eV too high on germanium. Barriers for holes were 0.7 eV too high on average, and Al₂O₃'s and HfO₂'s on silicon 0.9 to 2.3 eV too high. Nine of the alloy channels weren't compared, SiGe among them. The channel's gap, which the barrier for electrons subtracts, is unchecked, as are the density, the permittivity and the bonds.", "properties": {}}, "caveats": ["By our own rule, a cell is partly crystallised if its cations' strongest Bragg peak is over half a perfect crystal's. Glassy ones have 0.15 to 0.4 of it, and some lie between.", "The hybrid's gaps of these glasses can miss those of real films by about 2 eV either way. Silica's is 9.9 eV against a measured 8.9 (Afanas'ev and Stesmans, 2000)."], "quench_ps": 13.8, "partly_crystallised": false, "density_g_cm3": 2.864, "optical_permittivity_zz": 2.6, "gap_ev": {"r2scan": 4.502, "hse06": 5.595, "dielectric_dependent_pbe0": 7.711, "dielectric_dependent_pbe0_with_vibrations": 7.385}, "cations": {"Al": {"anions_around": 4.583, "median_bond_angstrom": 1.809}, "Si": {"anions_around": 4.0, "median_bond_angstrom": 1.627}}, "largest_force_left_ev_angstrom": 0.033, "structure_from_learned_potential": {"lattice_angstrom": [[11.169, 0.0, 0.0], [0.0, 11.169, 0.0], [0.0, 0.0, 11.169]], "sites_fractional": [["O", 0.355, 0.0366, 0.4087], ["Al", 0.9092, 0.4801, 0.0477], ["O", 0.4995, 0.7002, 0.9084], ["O", 0.742, 0.8013, 0.9399], ["Al", 0.6585, 0.6705, 0.9738], ["O", 0.3727, 0.5255, 0.298], ["Al", 0.7718, 0.4188, 0.8615], ["O", 0.7479, 0.0161, 0.4594], ["O", 0.5646, 0.866, 0.0862], ["Al", 0.8099, 0.4568, 0.5436], ["O", 0.2178, 0.7335, 0.261], ["O", 0.4143, 0.8428, 0.7136], ["O", 0.1513, 0.0917, 0.4258], ["O", 0.9613, 0.9806, 0.5615], ["O", 0.4637, 0.7657, 0.2861], ["O", 0.723, 0.5868, 0.5296], ["O", 0.9434, 0.8344, 0.185], ["O", 0.005, 0.443, 0.1601], ["Al", 0.0962, 0.2012, 0.8896], ["Al", 0.9734, 0.4617, 0.3218], ["O", 0.3595, 0.2489, 0.9468], ["O", 0.9733, 0.1818, 0.805], ["O", 0.3342, 0.4584, 0.5585], ["O", 0.8089, 0.9044, 0.6771], ["O", 0.2891, 0.6452, 0.7029], ["Al", 0.0366, 0.6069, 0.5512], ["Si", 0.4295, 0.5908, 0.9783], ["O", 0.1154, 0.7707, 0.6172], ["Al", 0.6574, 0.5818, 0.7003], ["Al", 0.1097, 0.839, 0.1927], ["O", 0.932, 0.034, 0.3128], ["Al", 0.4441, 0.8941, 0.4003], ["O", 0.3828, 0.3229, 0.3903], ["Al", 0.6126, 0.7952, 0.2248], ["Al", 0.6646, 0.9667, 0.9927], ["O", 0.3623, 0.4889, 0.9013], ["O", 0.9157, 0.6416, 0.0553], ["Al", 0.2681, 0.8394, 0.6506], ["O", 0.2318, 0.988, 0.6243], ["Si", 0.8156, 0.0172, 0.5815], ["O", 0.175, 0.9809, 0.1957], ["O", 0.349, 0.9112, 0.9758], ["O", 0.537, 0.2743, 0.6192], ["Al", 0.4508, 0.8495, 0.867], ["O", 0.8931, 0.6092, 0.311], ["Al", 0.6285, 0.4256, 0.118], ["O", 0.6483, 0.7435, 0.7064], ["Al", 0.1043, 0.105, 0.1034], ["O", 0.5788, 0.9347, 0.8535], ["Al", 0.406, 0.3073, 0.551], ["Al", 0.8248, 0.146, 0.8209], ["O", 0.7624, 0.4169, 0.0402], ["O", 0.165, 0.6146, 0.4506], ["O", 0.1348, 0.4146, 0.329], ["O", 0.5627, 0.0906, 0.0441], ["Al", 0.4646, 0.3932, 0.2806], ["Al", 0.5267, 0.7883, 0.6147], ["O", 0.2042, 0.8358, 0.8137], ["O", 0.0812, 0.8459, 0.3781], ["O", 0.9801, 0.7672, 0.8006], ["O", 0.1159, 0.8248, 0.0254], ["O", 0.7231, 0.2703, 0.8282], ["Al", 0.4829, 0.989, 0.1391], ["Si", 0.7255, 0.3176, 0.3477], ["O", 0.7594, 0.4323, 0.691], ["O", 0.3775, 0.1016, 0.1718], ["O", 0.1695, 0.2004, 0.2195], ["Si", 0.3976, 0.5726, 0.6354], ["O", 0.955, 0.4815, 0.4899], ["O", 0.6286, 0.4221, 0.2864], ["Al", 0.6832, 0.2767, 0.66], ["Al", 0.2586, 0.0909, 0.2848], ["Al", 0.1313, 0.3446, 0.1666], ["O", 0.1725, 0.3517, 0.8539], ["O", 0.7328, 0.3278, 0.4947], ["O", 0.2943, 0.2066, 0.5806], ["O", 0.7512, 0.9826, 0.1756], ["O", 0.963, 0.0426, 0.081], ["O", 0.9304, 0.4399, 0.8939], ["Al", 0.9601, 0.8302, 0.6519], ["Al", 0.805, 0.6831, 0.4325], ["Al", 0.3588, 0.6653, 0.2258], ["Si", 0.1903, 0.7539, 0.4092], ["O", 0.548, 0.8937, 0.5101], ["O", 0.9181, 0.7197, 0.54], ["O", 0.6718, 0.1941, 0.3027], ["Si", 0.2079, 0.9112, 0.9383], ["O", 0.4997, 0.3295, 0.1373], ["O", 0.1605, 0.0521, 0.9455], ["O", 0.3029, 0.8167, 0.4731], ["O", 0.0745, 0.2479, 0.0358], ["O", 0.7782, 0.0188, 0.8933], ["O", 0.8549, 0.3569, 0.3067], ["O", 0.5114, 0.5208, 0.7088], ["Al", 0.4488, 0.1993, 0.0629], ["Al", 0.6875, 0.0408, 0.3194], ["Al", 0.714, 0.8665, 0.7994], ["Al", 0.0692, 0.4731, 0.8293], ["O", 0.5519, 0.5378, 0.0407], ["O", 0.3468, 0.6527, 0.0751], ["O", 0.74, 0.7781, 0.325], ["O", 0.4621, 0.6635, 0.5445], ["O", 0.7804, 0.1373, 0.658], ["O", 0.0666, 0.5485, 0.6927], ["O", 0.1123, 0.6075, 0.9038], ["Al", 0.842, 0.7046, 0.1925], ["Al", 0.0069, 0.721, 0.9505], ["O", 0.2495, 0.4075, 0.0857], ["O", 0.6944, 0.6802, 0.1348], ["Al", 0.2648, 0.4626, 0.4052], ["Si", 0.2628, 0.0812, 0.5236], ["Al", 0.1413, 0.6852, 0.7619], ["Al", 0.0318, 0.9921, 0.421], ["Si", 0.2883, 0.3739, 0.9518], ["Si", 0.8955, 0.9783, 0.1859], ["O", 0.708, 0.566, 0.8586], ["O", 0.5498, 0.9649, 0.287]]}, "structure_after_r2scan": {"lattice_angstrom": [[11.106, 0.244, -0.124], [0.244, 11.235, -0.188], [-0.124, -0.188, 11.049]], "sites_fractional": [["O", 0.3502, 0.0397, 0.4129], ["Al", 0.9121, 0.4859, 0.044], ["O", 0.4957, 0.6945, 0.9074], ["O", 0.7456, 0.8025, 0.94], ["Al", 0.6593, 0.677, 0.9741], ["O", 0.3759, 0.5262, 0.2962], ["Al", 0.7763, 0.4197, 0.8599], ["O", 0.736, 0.0143, 0.4544], ["O", 0.5647, 0.8564, 0.082], ["Al", 0.8139, 0.4527, 0.5415], ["O", 0.2181, 0.7346, 0.2667], ["O", 0.4103, 0.8413, 0.7142], ["O", 0.1418, 0.0961, 0.4328], ["O", 0.9538, 0.9785, 0.563], ["O", 0.4629, 0.7648, 0.2856], ["O", 0.7277, 0.5861, 0.5282], ["O", 0.9432, 0.8378, 0.1853], ["O", 0.0056, 0.4449, 0.1591], ["Al", 0.0947, 0.2023, 0.889], ["Al", 0.974, 0.4578, 0.3196], ["O", 0.362, 0.2402, 0.942], ["O", 0.9698, 0.1727, 0.8066], ["O", 0.338, 0.459, 0.5548], ["O", 0.8019, 0.9002, 0.6716], ["O", 0.2958, 0.6356, 0.7161], ["Al", 0.0381, 0.5989, 0.546], ["Si", 0.4297, 0.5867, 0.9765], ["O", 0.1222, 0.7826, 0.621], ["Al", 0.6616, 0.5814, 0.7009], ["Al", 0.1101, 0.8423, 0.1998], ["O", 0.9232, 0.0397, 0.3147], ["Al", 0.4429, 0.8972, 0.3994], ["O", 0.3882, 0.3226, 0.3808], ["Al", 0.6104, 0.7936, 0.2249], ["Al", 0.6658, 0.9614, 0.9975], ["O", 0.3655, 0.4787, 0.9027], ["O", 0.9218, 0.6452, 0.055], ["Al", 0.2633, 0.8582, 0.6546], ["O", 0.2326, 0.0079, 0.6366], ["Si", 0.8054, 0.0121, 0.5786], ["O", 0.1727, 0.9826, 0.1994], ["O", 0.3522, 0.9115, 0.9925], ["O", 0.5411, 0.2713, 0.6101], ["Al", 0.4487, 0.8446, 0.8698], ["O", 0.8953, 0.6079, 0.3121], ["Al", 0.6341, 0.4222, 0.1138], ["O", 0.6467, 0.7411, 0.7069], ["Al", 0.0951, 0.1088, 0.106], ["O", 0.5731, 0.9288, 0.8564], ["Al", 0.4081, 0.307, 0.5428], ["Al", 0.8207, 0.1418, 0.8227], ["O", 0.7693, 0.4178, 0.0366], ["O", 0.1671, 0.6191, 0.4525], ["O", 0.1388, 0.4174, 0.329], ["O", 0.5558, 0.0793, 0.0469], ["Al", 0.4705, 0.3928, 0.2764], ["Al", 0.5216, 0.7837, 0.6129], ["O", 0.2125, 0.8391, 0.8219], ["O", 0.0785, 0.8518, 0.3806], ["O", 0.9853, 0.7737, 0.8018], ["O", 0.1177, 0.827, 0.0305], ["O", 0.7244, 0.2746, 0.8266], ["Al", 0.4645, 0.9772, 0.1232], ["Si", 0.7321, 0.3133, 0.3424], ["O", 0.7642, 0.431, 0.689], ["O", 0.3707, 0.1038, 0.1704], ["O", 0.1583, 0.2022, 0.2264], ["Si", 0.4013, 0.5693, 0.6376], ["O", 0.9582, 0.4747, 0.4888], ["O", 0.6338, 0.4213, 0.2842], ["Al", 0.6865, 0.2783, 0.6562], ["Al", 0.2562, 0.0943, 0.2855], ["Al", 0.1334, 0.3448, 0.1661], ["O", 0.1711, 0.3487, 0.8535], ["O", 0.7401, 0.3238, 0.4913], ["O", 0.2919, 0.219, 0.5758], ["O", 0.7462, 0.98, 0.1679], ["O", 0.9557, 0.0464, 0.0822], ["O", 0.9359, 0.4448, 0.8885], ["Al", 0.961, 0.8316, 0.6521], ["Al", 0.8047, 0.6822, 0.4344], ["Al", 0.359, 0.6641, 0.2255], ["Si", 0.1893, 0.7581, 0.4173], ["O", 0.5468, 0.8873, 0.5123], ["O", 0.9232, 0.7173, 0.54], ["O", 0.6739, 0.1935, 0.2949], ["Si", 0.2075, 0.912, 0.9507], ["O", 0.5071, 0.3269, 0.1311], ["O", 0.1586, 0.0521, 0.9525], ["O", 0.3011, 0.8258, 0.4792], ["O", 0.0704, 0.2499, 0.0359], ["O", 0.7698, 0.0178, 0.8901], ["O", 0.8605, 0.3505, 0.3021], ["O", 0.5204, 0.5165, 0.7074], ["Al", 0.4483, 0.1952, 0.066], ["Al", 0.6765, 0.0408, 0.3117], ["Al", 0.712, 0.8674, 0.798], ["Al", 0.0737, 0.4788, 0.8262], ["O", 0.5527, 0.5367, 0.0441], ["O", 0.3429, 0.6525, 0.0722], ["O", 0.7411, 0.7803, 0.3271], ["O", 0.4577, 0.658, 0.5449], ["O", 0.7749, 0.1336, 0.6581], ["O", 0.0735, 0.5536, 0.6903], ["O", 0.1175, 0.6114, 0.904], ["Al", 0.8463, 0.7077, 0.1949], ["Al", 0.0083, 0.7245, 0.9522], ["O", 0.2531, 0.3991, 0.0871], ["O", 0.6997, 0.6789, 0.1343], ["Al", 0.2701, 0.4663, 0.4011], ["Si", 0.2574, 0.091, 0.5283], ["Al", 0.1502, 0.6886, 0.763], ["Al", 0.0255, 0.9985, 0.4252], ["Si", 0.2917, 0.3678, 0.9501], ["Si", 0.8914, 0.9813, 0.1847], ["O", 0.7119, 0.5686, 0.8605], ["O", 0.5416, 0.9623, 0.2816]]}, "run_times": ["r²SCAN and HSE06 on the channel's crystal in our DFT code (8 atoms): 120 s on 16 vCPUs (Intel Xeon).", "melt and quench of the insulator on the channel with PET-MAD, 10 runs (247 atoms): 1,087 to 2,044 s each on 16 vCPUs (AMD EPYC, Intel Xeon).", "r²SCAN relaxation of the stack in our DFT code, 10 runs (247 atoms): 104 to 274 s each on 16 vCPUs (AMD EPYC, Intel Xeon).", "melt, quench and vibrations of the glass with PET-MAD, on its energy's gradient, 6 runs (117 atoms): 5,749 to 5,872 s each on 4 vCPUs (AMD EPYC).", "r²SCAN relaxation of the glass in our DFT code, 6 runs (117 atoms): 71 to 146 s each on 16 vCPUs (AMD EPYC).", "levels of the glass in our DFT code, once with HSE06 and twice with dielectric-dependent PBE0, 6 runs (117 atoms): 137 to 496 s each on 16 vCPUs (AMD EPYC, Intel Xeon)."]}